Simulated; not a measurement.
{"formula": "LaPdSi3", "space_group": "P2/m", "property": "relaxed structure and formation energy", "method": {"name": "r²SCAN", "program": "dft", "known_error": "On alloys and other crystals with few anions or none in our tests, it missed measured formation enthalpies by 0.05 eV per atom and volumes by 1.5% on average. Its competing phases and elements may have used any of our builds. Put on one zero, their energies agreed within 0.13 meV per atom in nine of ten, but about one magnetic run in fifty ended in another state."}, "notes": ["A learned potential took the relaxation's first steps, and DFT finished it. No distortion of lower symmetry was looked for, except any that an order of spins or orbitals brings, so the crystal may be unstable against one.", "The hull is built from a list of measured and predicted phases of these elements, in the same method. Most of those were relaxed by a learned potential and then loosely by DFT, which in a few left the potential's cell as it was.", "In our tests the cohesive energies of 22 transition metals missed by 0.4 eV per atom on average, and a compound carries its elements' errors in proportion.", "The states at the Fermi level are averaged over about 0.1 eV.", "A label such as Si1 counts that element's sites, in the structure's order.", "The formation energy is relative to double hcp La, fcc Pd (ferromagnetic in r²SCAN, unlike the real metal; the moments lower that metal by about 10 meV per Pd atom) and diamond Si."], "values": {"formation_energy_eV_per_atom": -0.668, "energy_above_hull_meV_per_atom": 64, "cohesive_energy_eV_per_atom": 5.07, "band_gap_eV": 0.0, "states_at_fermi_level_per_eV_per_atom": 0.26, "unenhanced_sommerfeld_coefficient_mJ_per_K2_per_mol_of_atoms": 0.62, "density_g_per_cm3": 5.65, "volume_Å3_per_atom": 19.37, "magnetic_order": "none", "dimensions_of_bonding": 3, "is_polar": false, "nearest_neighbours_Å": {"Si–Si": 2.34, "Pd–Si": 2.4, "La–Si": 3.13}, "neighbours": {"La": "10 Si at 3.13 to 3.51 Å and 4 Pd (2 at 3.17 and 2 at 3.32 Å)", "Pd": "5 Si at 2.40 to 2.48 Å and 4 La (2 at 3.17 and 2 at 3.32 Å)", "Si1": "3 Si (1 at 2.36 and 2 at 2.70 Å), 2 Pd at 2.47 Å and 2 La at 3.13 and 3.51 Å [2 more Si at 3.25 Å]", "Si2": "3 Si (1 at 2.34 and 2 at 2.70 Å), 2 Pd at 2.40 and 2.44 Å and 2 La at 3.29 Å [2 more Si at 3.25 Å]", "Si3": "2 Si at 2.47 Å, 1 Pd at 2.48 Å and 6 La (4 at 3.18 and 2 at 3.23 Å)"}, "lowest_mixture_of_other_formulas": [{"formula": "La2Pd3Si5", "space_group": "Ibam", "share_of_atoms": 0.5, "formation_energy_eV_per_atom": -0.872, "structure_is_by_analogy": true}, {"formula": "La2PdSi3", "space_group": "P6/mmm", "share_of_atoms": 0.3, "formation_energy_eV_per_atom": -0.984, "structure_is_by_analogy": true}, {"formula": "Si", "share_of_atoms": 0.2}], "energy_above_that_mixture_meV_per_atom": 64}, "measured": ["Measured on LaPdSi3 (BaNiSn3 type, I4mm): band gap 0 eV (a metal, no gap)."], "structure": {"cell": {"a": 4.191, "b": 4.193, "c": 11.218, "beta": 100.68}, "sites": [["La", "2m", 0.1694, 0, 0.3357], ["Pd", "2n", 0.4179, 0.5, 0.7841], ["Si", "2m", 0.3753, 0, 0.8968], ["Si", "2n", 0.033, 0.5, 0.1057], ["Si", "2n", 0.2793, 0.5, 0.5591]], "relaxed_in": "r²SCAN", "before_relaxation": {"source": "a calculated one from the Alexandria database", "space_group": "P2/m", "cell": {"a": 4.202, "b": 4.184, "c": 11.25, "beta": 100.65}, "sites": [["La", "2m", 0.1706, 0, 0.3357], ["Pd", "2n", 0.4158, 0.5, 0.7827], ["Si", "2m", 0.3673, 0, 0.8976], ["Si", "2n", 0.0363, 0.5, 0.1058], ["Si", "2n", 0.278, 0.5, 0.559]]}}, "notes_on_the_results": {"notes": ["Another structure of this formula, one from OQMD in space group I4mm, lies 58 meV per atom below the crystal. That structure has a formation energy of −0.726 eV per atom and 18.4 Å³ per atom, and is listed with 5 atoms in its primitive cell. On its own mesh of k-points, that structure's gap is zero in r²SCAN.", "No lower state came from starting with parallel or opposed spins."]}, "run_times": {"relaxation_and_ground_state": ["The learned potential PET-MAD, first guess at the structure, which DFT may not use (10 atoms): 16 s on 4 vCPUs (AMD EPYC).", "r²SCAN single point, 3 runs (10 atoms): from 11 s (168 k-points, light settings) to 22 s (48 k-points, spin-polarised) on 4 vCPUs (Intel Xeon), summing to 49 s.", "r²SCAN single point, 9 runs: from 9 s (10 atoms, 168 k-points, spin-polarised, light settings) to 21 s (20 atoms, 84 k-points, spin-polarised, light settings) on 16 vCPUs (Intel Xeon), summing to 2.4 min.", "r²SCAN relaxation (10 atoms, 210 k-points, 6 steps): 9 s on 16 vCPUs (AMD EPYC).", "r²SCAN single point with band energies (10 atoms, 240 k-points, bands at 349 k-points): 18 s on 16 vCPUs (Intel Xeon).", "Together these used 50 vCPU-minutes."]}}